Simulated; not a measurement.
{"formula": "CaMg4Pt2", "space_group": "P4_2/mnm", "property": "relaxed structure and formation energy", "method": {"name": "r²SCAN", "program": "our DFT code", "known_error": "On alloys and other crystals with few anions or none in our tests, it missed measured formation enthalpies by 0.05 eV per atom and volumes by 1.5% on average. Its competing phases and elements may have used any of our builds. Put on one zero, their energies agreed within 0.13 meV per atom in nine of ten, but about one magnetic run in fifty ended in another state."}, "notes": ["A learned potential took the relaxation's first steps, and DFT finished it. No distortion of lower symmetry was looked for, except any that an order of spins or orbitals brings, so the crystal may be unstable against one.", "The values with spin–orbit coupling rest on a further run, with no atom moved. All the others leave it out. In our tests on six compounds, our DFT code and VASP differed by 0.01 eV per atom on average in the coupling's effect on the formation energy.", "The hull is built from a list of measured and predicted phases of these elements, in the same method. Most of those were relaxed by a learned potential and then loosely by DFT, which in a few left the potential's cell as it was.", "In our tests the cohesive energies of 22 transition metals missed by 0.4 eV per atom on average, and a compound carries its elements' errors in proportion.", "The states at the Fermi level are averaged over about 0.1 eV.", "The formation energy is relative to fcc Ca, hcp Mg and fcc Pt.", "Our list of phases has no other structure of this formula, so none was compared."], "values": {"formation_energy_eV_per_atom": -0.683, "energy_above_hull_meV_per_atom": 45, "cohesive_energy_eV_per_atom": 3.58, "band_gap_eV": 0.0, "states_at_fermi_level_per_eV_per_atom": 0.4, "unenhanced_sommerfeld_coefficient_mJ_per_K2_per_mol_of_atoms": 0.94, "density_g_per_cm3": 6.09, "volume_Å3_per_atom": 20.55, "magnetic_order": "none", "formation_energy_with_spin_orbit_eV_per_atom": -0.658, "band_gap_with_spin_orbit_eV": 0.0, "states_at_fermi_level_with_spin_orbit_per_eV_per_atom": 0.41, "dimensions_of_bonding": 3, "is_polar": false, "nearest_neighbours_Å": {"Mg–Pt": 2.69, "Ca–Pt": 3.09}, "neighbours": {"Ca": "6 Pt (2 at 3.09 and 4 at 3.43 Å) and 12 Mg (8 at 3.54 and 4 at 3.64 Å)", "Mg": "3 Pt (2 at 2.69 and 1 at 2.70 Å), 6 Mg (1 at 2.84, 1 at 3.06 and 4 at 3.07 Å) and 3 Ca (2 at 3.54 and 1 at 3.64 Å)", "Pt": "6 Mg (4 at 2.69 and 2 at 2.70 Å) and 3 Ca (1 at 3.09 and 2 at 3.43 Å)"}, "lowest_mixture_of_other_formulas": [{"formula": "Mg3Pt", "space_group": "P6_3cm", "share_of_atoms": 0.571, "formation_energy_eV_per_atom": -0.62, "structure_is_from": "the Materials Project"}, {"formula": "CaMgPt", "space_group": "Pnma", "share_of_atoms": 0.429, "formation_energy_eV_per_atom": -0.872, "structure_is_by_analogy": true}], "energy_above_that_mixture_meV_per_atom": 45}, "structure": {"cell": {"a": 8.132, "c": 4.351}, "sites": [["Ca", "2a", 0, 0, 0], ["Mg", "8i", 0.168, 0.585, 0], ["Pt", "4f", 0.2689, 0.2689, 0]], "relaxed_in": "r²SCAN", "before_relaxation": {"source": "a calculated one from the Alexandria database", "space_group": "P4_2/mnm", "cell": {"a": 8.094, "c": 4.464}, "sites": [["Ca", "2a", 0, 0, 0], ["Mg", "8i", 0.165, 0.5874, 0], ["Pt", "4f", 0.2672, 0.2672, 0]]}}, "notes_on_the_results": {"notes": ["No moments survive from a start with parallel spins."]}, "run_times": {"relaxation_and_ground_state": ["The learned potential PET-MAD, first guess at the structure, which DFT may not use (14 atoms): 12 s on 4 vCPUs (AMD EPYC).", "Our DFT code, r²SCAN single point, 4 runs (14 atoms): from 12 s (108 k-points, light settings) to 28 s (300 k-points) on 4 vCPUs (Intel Xeon), summing to 87 s.", "Our DFT code, r²SCAN relaxation, 2 runs (14 atoms, 5 steps): 10 s (160 k-points) and 27 s (300 k-points) on 16 vCPUs (Intel Xeon).", "Our DFT code, r²SCAN single point with band energies (14 atoms, 160 k-points, bands at 103 k-points): 16 s on 16 vCPUs (Intel Xeon).", "Our DFT code, r²SCAN single point with density of states (14 atoms, 64 k-points, 512-point k-mesh for the density of states): 16 s on 16 vCPUs (Intel Xeon).", "Our DFT code, r²SCAN+SOC single point with density of states (14 atoms, 64 k-points, 512-point k-mesh for the density of states): 37 s on 16 vCPUs (Intel Xeon).", "Together these used 35 vCPU-minutes."]}}